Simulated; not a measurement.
{"material": "amorphous Si₈₇Ge₁₃ oxide", "nominal_atomic_percent": {"Ge": 4.33, "O": 66.67, "Si": 29.0}, "how_its_cells_were_made": "The learned potential PET-MAD-S 1.6 cooled 6 melts of about 100 atoms (starting temperature 4000 to 4500 K) at 89 to 99 K/ps, with its pressure corrected to DFT's, to 45% of their starting temperature, and then to 300 K in a few ps. VASP, in r²SCAN+rVV10 without spin, then relaxed each glass's atoms and volume at 0 K. Springs kept the hot anions from pairing. So fast a quench leaves more disorder than a real glass has, and the composition may really crystallise or unmix.", "cell": "Number 5 of 6. One cell's values scatter about the glass's.", "atoms_in_the_cell": {"Ge": 5, "O": 68, "Si": 29}, "structure": {"method": "A learned potential's quench, last relaxed in r²SCAN+rVV10 by our DFT code.", "cubic_cell_side_angstrom": 11.605, "positions_angstrom": {"Ge": [[10.89, 8.83, 10.12], [6.34, 2.94, 9.2], [9.89, 5.81, 7.14], [9.21, 6.44, 10.42], [9.23, 9.65, 7.78]], "O": [[3.88, 6.42, 6.36], [7.27, 9.87, 4.12], [1.18, 5.34, 9.53], [9.37, 11.32, 4.86], [11.52, 7.59, 9.1], [2.33, 5.09, 4.63], [4.7, 1.88, 5.28], [10.48, 4.06, 1.77], [0.31, 3.45, 3.8], [4.82, 2.08, 9.35], [4.28, 8.36, 1.7], [2.08, 7.22, 2.6], [10.45, 5.62, 11.35], [7.09, 3.26, 5.05], [4.99, 6.57, 11.39], [0.53, 9.3, 11.19], [5.52, 2.83, 2.97], [2.7, 3.4, 2.66], [10.33, 9.09, 6.52], [1.98, 3.96, 0.09], [7.74, 6.08, 11.27], [7.15, 4.44, 1.68], [2.79, 0.5, 9.94], [6.95, 0.39, 5.56], [7.13, 11.32, 11.19], [4.83, 4.06, 0.64], [4.84, 4.5, 4.89], [9.05, 4.41, 6.58], [9.58, 8.84, 3.95], [9.03, 1.2, 0.43], [6.18, 4.48, 10.0], [3.35, 9.1, 6.39], [4.26, 6.87, 3.88], [3.21, 1.34, 7.41], [6.19, 9.72, 6.6], [8.6, 11.21, 7.4], [6.55, 7.07, 1.79], [10.22, 1.58, 2.71], [9.46, 8.13, 10.82], [6.52, 2.02, 0.73], [11.11, 11.33, 0.96], [2.3, 7.33, 8.09], [4.56, 11.05, 11.49], [2.1, 10.91, 0.75], [2.69, 11.53, 5.35], [6.1, 8.93, 11.52], [10.29, 10.09, 9.1], [2.24, 2.93, 9.24], [8.92, 1.94, 6.35], [9.56, 6.81, 5.74], [5.02, 7.98, 8.11], [0.76, 2.2, 1.5], [9.0, 6.2, 1.97], [7.6, 2.02, 9.95], [0.16, 7.79, 4.46], [0.05, 5.85, 7.26], [7.81, 8.66, 8.25], [4.87, 10.59, 4.61], [11.43, 6.6, 2.04], [8.93, 10.9, 2.32], [3.22, 1.65, 0.68], [3.67, 4.95, 9.96], [5.82, 10.18, 9.23], [6.84, 3.22, 7.58], [2.9, 9.25, 3.83], [9.13, 6.04, 8.72], [0.46, 9.24, 2.21], [2.22, 2.51, 5.21]], "Si": [[10.39, 5.61, 1.38], [3.28, 1.71, 8.97], [0.58, 7.75, 2.86], [7.97, 3.25, 6.41], [0.65, 10.21, 0.92], [4.95, 5.03, 10.92], [9.83, 0.44, 1.61], [6.22, 9.11, 8.08], [3.44, 7.96, 3.0], [8.8, 10.24, 3.78], [11.22, 2.83, 2.47], [3.41, 10.1, 5.1], [8.51, 0.44, 6.03], [6.31, 10.55, 5.23], [5.99, 3.33, 1.52], [2.23, 4.28, 10.12], [7.57, 1.25, 11.38], [3.14, 0.21, 11.51], [3.23, 1.41, 5.8], [3.81, 5.71, 4.92], [5.55, 3.08, 4.57], [3.64, 7.73, 7.25], [1.9, 3.63, 4.08], [10.34, 8.12, 5.19], [2.23, 2.82, 1.21], [7.59, 5.94, 1.29], [0.93, 6.53, 8.47], [5.47, 7.75, 0.79], [5.87, 10.38, 10.85]]}}, "density": {"method": "The volume that VASP's r²SCAN+rVV10 gave after the learned potential's quench.", "known_error": "It was 4% from the measured density (root mean square) in 45 oxide glasses and dense films.", "g_per_cm3": 2.41}, "thermal_conductivity": {"method": "Calculated by the harmonic theory of Allen and Feldman, in r²SCAN+rVV10 without spin, by our plane-wave PAW DFT code. That relaxed the cell's atoms again at its volume, to 0.003 eV/Å, and found its force constants by perturbation theory, at 500 eV and Γ. They were interpolated to 4×4×4 wavevectors, with the long-ranged forces of the Born charges. A mode's diffusivity sums its couplings to the others by the heat flux, and we gave that sum's delta function a Gaussian's standard deviation of 1.4 meV, which is four spacings of the lower half of the modes. The modes have Bose–Einstein statistics, and the structure is frozen at every temperature. Anharmonicity, the long free paths of sound waves, any electrons' heat and a film's interfaces are left out.", "known_error": "It usually reads low, and it failed its check on films. For about 55 bulk oxide glasses at room temperature, it gave a median 0.8 of the measured value, and 0.65 to 1.1 for eight in ten. About a quarter of those were measured as diffusivities, which we multiplied by our own heat capacities. For 19 oxide and nitride films the median was 0.8 too, but that range was 0.5 to 1.6, and it predicted the changes between one laboratory's films no better than assuming none. In–Zn and In–Ga–Zn oxides read 0.45 to 0.75, and no oxide of Hf or Zr could be checked. Other temperatures are nearly unchecked, and the cold values can be much lower still, as Si₃N₄'s was at 100 K.", "at_300_k_w_per_m_k": 0.903, "along_x_y_and_z_at_300_k_w_per_m_k": [0.785, 1.02, 0.903], "by_temperature_w_per_m_k": {"100 K": 0.485, "150 K": 0.656, "200 K": 0.768, "250 K": 0.846, "300 K": 0.903, "400 K": 0.98, "500 K": 1.03, "600 K": 1.06}}, "dielectric_response": {"method": "Perturbation theory in r²SCAN+rVV10 by our DFT code, on a shifted 2×2×2 mesh, with the ions' part from the harmonic modes at Γ. One soft mode can dominate that part in a cell.", "known_error": "These weren't themselves checked against measurements. In 356 oxide cells both constants were a median 2% above those of a method in VASP, whose static constant erred by about 25% against measured oxides. That one was 1.6 to 1.8 times too high for five of nine films with much La or Zr, and only 0.4 to 0.6 of the four highest measured constants, those of Nb₂O₅, SrTa₂O₆, LaLuO₃ and a bismuth borate.", "electronic_dielectric_constant": 2.19, "static_dielectric_constant": 3.92, "mean_born_charges_e": {"Ge": 3.12, "O": -1.62, "Si": 3.25}}, "run_times": ["r²SCAN+rVV10 relaxation, perturbation theory with a field and Allen–Feldman sums in our DFT code (102 atoms): 509 s on 16 vCPUs (AMD EPYC)."]}